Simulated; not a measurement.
{"formula": "FeRh2Ir", "space_group": "I4/mmm", "property": "plasma frequency and Fermi velocity", "method": {"name": "r²SCAN", "program": "The DFT code and BoltzTraP2 26.3.1", "known_error": "In our tests on 28 metals, its plasma frequencies missed the measured ones by 13% in the median and were mostly too high, most of all in the magnets Fe and FeSn, at 1.7 and 2.6 times the measured."}, "notes": ["BoltzTraP2 interpolated the bands from 5670 irreducible k-points. The sums over the Fermi surface are at 300 K, without spin–orbit coupling, averaged over magnetic domains. The plasma frequency is Drude's, unscreened. All electrons are taken to have one mean free path λ, which isn't calculated. Correlations that make electrons heavier are left out.", "These are the figures of the magnetic order that is given, and can change much with that order.", "The remaining notes are on the crystal's structure and ground state.", "r²SCAN puts the magnetic metals Cr, Fe and Co too low in energy beside many of their compounds, so one that has been made can seem unstable, most of all where that element is among its competing phases.", "r²SCAN can give a metal moments that are too large, or that the real one lacks, and can choose the wrong order."], "caution": "The crystal's structure or ground state is in some doubt; see the notes after the results.", "structure": {"cell": {"a": 3.779, "c": 7.585}, "sites": [["Fe", "2a", 0, 0, 0], ["Rh", "4d", 0, 0.5, 0.25], ["Ir", "2b", 0, 0, 0.5]], "relaxed_in": "r²SCAN", "starting_structure": "a calculated one from the Alexandria database"}, "values": {"plasma_frequency_eV": 2.83, "rms_fermi_velocity_1e5_m_per_s": 2.79, "resistivity_times_mean_free_path_1e-16_ohm_m2": 18.7, "lowest_plasma_frequency_eV": 2.74, "highest_plasma_frequency_eV": 2.99, "resistivity_times_mean_free_path_along_best_axis_1e-16_ohm_m2": 16.1, "resistivity_times_mean_free_path_along_worst_axis_1e-16_ohm_m2": 20.3}, "ground_state": {"method": "r²SCAN", "program": "dft", "energy_above_hull_meV_per_atom": 20, "magnetic_order": "antiferromagnetic"}, "notes_on_the_results": {"notes": ["The plasma frequency is 2.74 eV in the ab plane and 2.99 along c, with a root mean square of 2.83. On their own k-mesh, these sums have 0.53 states per eV and atom at the Fermi level.", "The resistivity times λ is 20.3 × 10⁻¹⁶ Ω m² in the ab plane and 16.1 along c, with a harmonic mean of 18.7.", "The remaining notes are on the crystal's structure and ground state.", "A non-collinear magnetic order, of which none was calculated, is likely to be lower.", "In its magnetic order, a distortion shifts atoms by up to 0.01 Å, which is averaged out in the structure that is given."]}, "run_times": {"this_property": ["r²SCAN single point with band energies, 32 runs (16 atoms, 1,200 k-points, spin-polarised): from 99 s (bands at 111 k-points) to 2.7 min (bands at 333 k-points) on 16 vCPUs, summing to 71 min.", "BoltzTraP2, band interpolation and Boltzmann transport, 4 runs (16 atoms, 28 bands): from 6 s (111 irreducible k-points) to 28 s (2,100 irreducible k-points) on 4 vCPUs (AMD EPYC), summing to 49 s.", "BoltzTraP2, band interpolation and Boltzmann transport (16 atoms, 28 bands, 5,670 irreducible k-points): 2.6 min on 32 vCPUs (AMD EPYC).", "Together these used 21 vCPU-hours."]}}